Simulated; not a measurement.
{"formula": "In4SnTe7", "space_group": "Pmn2_1", "property": "relaxed structure and formation energy", "method": {"name": "r²SCAN+rVV10", "program": "dft", "known_error": "On compounds with a large volume per atom in our tests, it missed measured formation enthalpies by 0.06 eV per atom and volumes by 1.7% on average. Its competing phases and elements may have used any of our builds. Put on one zero, their energies agreed within 0.13 meV per atom in nine of ten, but about one magnetic run in fifty ended in another state."}, "notes": ["A learned potential took the relaxation's first steps, and DFT finished it. No distortion of lower symmetry was looked for, except any that an order of spins or orbitals brings, so the crystal may be unstable against one.", "The values with spin–orbit coupling rest on a further run, with no atom moved. All the others leave it out.", "The hull is built from a list of measured and predicted phases of these elements, in the same method. Most of those were relaxed by a learned potential and then loosely by DFT, which in a few left the potential's cell as it was.", "A label such as In1 counts that element's sites, in the structure's order.", "The formation energy is relative to fcc In, grey Sn and trigonal Te.", "Our list of phases has no other structure of this formula, so none was compared.", "Without spin–orbit coupling, a narrow gap in r²SCAN+rVV10 of a compound of Sb, Te, Hg or Tl can be too wide as well as too narrow."], "values": {"formation_energy_eV_per_atom": -0.36, "energy_above_hull_meV_per_atom": 37, "cohesive_energy_eV_per_atom": 2.99, "band_gap_eV": 1.11, "gap_is_direct": true, "least_direct_gap_eV": 1.11, "density_g_per_cm3": 5.4, "volume_Å3_per_atom": 37.71, "magnetic_order": "none", "formation_energy_with_spin_orbit_eV_per_atom": -0.355, "band_gap_with_spin_orbit_eV": 1.07, "least_direct_gap_with_spin_orbit_eV": 1.1, "dimensions_of_bonding": 3, "is_polar": true, "nearest_neighbours_Å": {"In–Te": 2.74, "Sn–Te": 2.95}, "neighbours": {"In1 and In2": "4 Te at 2.74 to 2.85 Å [InTe₄ tetrahedron, angles 104 to 116°]", "Sn": "3 Te (2 at 2.95 and 1 at 3.03 Å) [SnTe₃ trigonal pyramid]", "Te1 and Te2": "2 In at 2.82 to 2.85 Å and 1 Sn at 2.95 to 3.03 Å", "Te3": "2 In at 2.74 Å (100° apart)", "Te4": "3 In (1 at 2.83 and 2 at 2.84 Å)"}, "lowest_mixture_of_other_formulas": [{"formula": "In2Te3", "space_group": "Cc", "share_of_atoms": 0.833, "formation_energy_eV_per_atom": -0.42, "structure_is_from": "our own calculations"}, {"formula": "SnTe", "space_group": "Fm-3m", "share_of_atoms": 0.167, "formation_energy_eV_per_atom": -0.283, "structure_is_from": "the Materials Project"}], "energy_above_that_mixture_meV_per_atom": 37}, "structure": {"cell": {"a": 17.086, "b": 7.496, "c": 7.067}, "sites": [["In", "4b", 0.1246, 0.1599, 0], ["In", "4b", 0.2474, 0.6754, 0.0017], ["Sn", "2a", 0, 0.44, 0.5352], ["Te", "2a", 0, 0.3849, 0.1099], ["Te", "4b", 0.1124, 0.148, 0.5979], ["Te", "4b", 0.1126, 0.8205, 0.1426], ["Te", "4b", 0.2294, 0.6862, 0.6022]], "relaxed_in": "r²SCAN+rVV10", "before_relaxation": {"source": "a calculated one from the Alexandria database", "space_group": "Pmn2_1", "cell": {"a": 17.348, "b": 7.654, "c": 7.199}, "sites": [["In", "4b", 0.1243, 0.1616, 0], ["In", "4b", 0.2471, 0.6768, 0.0024], ["Sn", "2a", 0, 0.4263, 0.5332], ["Te", "2a", 0, 0.3849, 0.1105], ["Te", "4b", 0.1139, 0.1435, 0.5998], ["Te", "4b", 0.1136, 0.8249, 0.1438], ["Te", "4b", 0.2308, 0.6822, 0.6036]]}}, "notes_on_the_results": {"notes": ["Through its 4 Te, In1 shares corners with 5 In (In–Te–In 98 to 102°) and 2 Sn. Through its 4 Te, In2 shares corners with 6 In (In–Te–In 99 to 102°) and 1 Sn. Through its 3 Te, Sn shares corners with 6 In.", "No moments survive from a start with parallel spins.", "The band gap is direct, at the zone-boundary point k = (0, 0.5, 0). Here k is in the reciprocal axes of the conventional cell."]}, "run_times": {"relaxation_and_ground_state": ["The learned potential PET-MAD, first guess at the structure, which DFT may not use (24 atoms): 15 s on 4 vCPUs (AMD EPYC).", "r²SCAN+rVV10 single point (24 atoms, 12 k-points, spin-polarised): 16 s on 16 vCPUs (AMD EPYC).", "r²SCAN+rVV10 single point (24 atoms, 8 k-points): 22 s on 4 vCPUs (Intel Xeon 6975P-C).", "r²SCAN+rVV10 relaxation, 2 runs (24 atoms): 2.2 min (12 k-points, 8 steps) and 2.2 min (48 k-points, 2 steps) on 4 vCPUs (Intel Xeon 6975P-C).", "r²SCAN+rVV10 single point with band energies, 2 runs (24 atoms, 12 k-points): 42 s (bands at 28 k-points) and 2.4 min (bands at 35 k-points) on 16 vCPUs.", "r²SCAN+rVV10+SOC single point with band energies (24 atoms, 8 k-points, bands at 12 k-points): 44 s on 16 vCPUs (AMD EPYC).", "Together these used 85 vCPU-minutes."]}}